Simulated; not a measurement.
{"formula": "MgCoP", "space_group": "P4/nmm", "property": "optical response and colour of a metal", "method": {"name": "r²SCAN", "program": "dft", "known_error": "In our tests on 21 metals, its reflectance near 633 nm missed the measured one by 4 percentage points in the median, but by 19 to 28 in copper, TiN and AuAl₂, and in an earlier test by 38 in VN."}, "notes": ["The spectrum is that of independent particles, without local fields or spin–orbit coupling. The free electrons' damping isn't calculated, but taken as 0.1 eV. The transitions between bands are smeared by 0.1 eV, and their lifetimes, which would smooth peaks and dips, are left out.", "A reflectance is a flat surface's at normal incidence, and the colour is that of its mirror reflection in daylight. They and ε are means over polarisations. The film is free-standing and has that mean ε, and the sunlight is AM1.5G. The sphere is far smaller than the wavelength, and a value for a range is a mean over photon energy. The dip is the lowest clear local minimum from 390 to 750 nm, and its place is only rough.", "These are the figures of the magnetic order that is given, and can change much with that order. The plasma energy and colour can be far off if the moments are false.", "The lowest plasmon is taken as the first energy at which ε₁ rises through zero with an ε₂ under 2, or under 5 if that zero is sharp. The strongest peak of energy loss can lie far higher. Over 8 eV ε₁ often grazes zero, so the plasmon can be many eV wide, and another zero could have counted. Its energy hasn't been tested against measurement.", "The remaining notes are on the crystal's structure and ground state.", "r²SCAN puts the magnetic metals Cr, Fe and Co too low in energy beside many of their compounds, so one that has been made can seem unstable, most of all where that element is among its competing phases.", "r²SCAN can give a metal moments that are too large, or that the real one lacks, and can choose the wrong order."], "structure": {"origin_choice": 2, "cell": {"a": 3.772, "c": 5.812}, "sites": [["Mg", "2c", 0.25, 0.25, 0.3301], ["Co", "2a", 0.75, 0.25, 0], ["P", "2c", 0.25, 0.25, 0.7847]], "relaxed_in": "r²SCAN", "starting_structure": "a calculated one from the Alexandria database"}, "values": {"unscreened_plasma_energy_of_free_electrons_eV": 3.48, "least_unscreened_plasma_energy_over_polarisations_eV": 2.21, "polarisation_of_plasmon_and_onset": "across c", "lowest_plasmon_eV": 19.4, "interband_onset_eV": null, "reflectance_percent": {"450 nm": 38, "550 nm": 33, "633 nm": 40, "650 nm": 42}, "permittivity_at_633_nm": {"ε1": 0.65, "ε2": 9.4}, "dip_in_reflectance": {"wavelength_nm": 560, "reflectance_percent": 32}, "interband_ε2": {"0.5 eV": 72, "0.75 eV": 27, "1 eV": 14, "1.25 eV": 15, "1.5 eV": 13, "2 eV": 8.8, "3 eV": 8.2, "5 eV": 9.0}, "colour_CIELAB": {"L*": 66, "a*": 4, "b*": -4, "C*": 6}, "sunlight_absorbed_by_an_opaque_piece_percent": 52, "daylight_through_a_10_nm_film_percent": 43, "width_of_hyperbolic_range_eV": 0.0, "absorption_of_a_small_sphere_in_water_um2_per_um3": {"400 to 700 nm": 18, "700 to 1350 nm": 10}, "mean_interband_ε2_from_800_to_2500_nm": 23}, "ground_state": {"method": "r²SCAN", "program": "dft", "energy_above_hull_meV_per_atom": 59, "magnetic_order": "antiferromagnetic"}, "notes_on_the_results": {"notes": ["The free electrons' plasma energy is 3.48 eV (4.0 across c and 2.2 along c). The plasmon is given for light polarised across c, where the crystal conducts best. That polarisation's ε₁ first rises through zero at 1.19 eV, but with an ε₂ of 16 that is too damped to count as a plasmon. The lowest zero that is sharp, or has little loss, is the plasmon at 19.40 eV.", "Up to 8 eV, the mean ε₂ of the transitions between bands has local peaks of 11 at 2.5 eV, 10 at 3.6 eV, 9.1 at 5.1 eV and 9.2 at 7.2 eV. For light polarised across c, the ε₂ of the transitions between bands is already over 1 at 0.3 eV, the lowest energy that is looked at, so no onset is given. A clear window, in which it stays under 1 just above the plasmon, is looked for only where the plasmon lies under 5 eV.", "At 633 nm, depending on the polarisation, it reflects 41% across c and 37% along c, a contrast of 3 points by the unrounded values.", "Between 0.5 and 5 eV, a small sphere of it in water absorbs with its most prominent peak at 2.01 eV, where its cross-section for each volume is 19 μm² per μm³ and ε is 0.24 + 6.8i for the polarisation that absorbs most. By 5 eV that cross-section has risen further, to 42. The sphere's plasmon needs ε₁ near −3.5 and a small ε₂.", "From 3.78 eV to 4.27 eV, ε₁ is negative for one polarisation and positive for another, and that is the widest of several such stretches. But to count as hyperbolic it has to be larger in size than ε₂ in both, and no such range is 0.05 eV wide. Within that stretch it comes nearest at 3.96 eV, where ε is −0.62 + 9.3i across c and 5.9 + 5.9i along c.", "The remaining notes are on the crystal's structure and ground state.", "Another structure of this formula, one from OQMD in space group Pnma, lies 6 meV per atom below the crystal."]}, "run_times": {"this_property": ["r²SCAN single point with independent-particle optics (12 atoms, 588 k-points, 147-point k-mesh for the optics, 138 bands, k·p interpolation between the k-points, spin-polarised): 41 s on 16 vCPUs (Intel Xeon)."]}}